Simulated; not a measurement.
{"material": "amorphous SiO₂/largely crystalline HfO₂ with an oxide layer of 50% Sc and 50% Tc", "family": "dipole layers between amorphous silica and largely crystalline hafnia", "design": {"dopant": "Sc", "codopant": "Tc", "share": 50}, "added_cations_1e14_per_cm2": {"Sc": 3.63, "Tc": 3.63}, "method": "Learned potentials made this structure. NEP89 quenched the two films, and PET-MAD relaxed them, and then, with every mass set to 25 u, melted the middle of the stack at 5000 K, held it at 3200 K for 4.5 ps, cooled it to 1400 K in 9 ps and then to 100 K, and relaxed it. r²SCAN at 500 eV (PAW, Γ point, dipole correction) then relaxed it for up to 12 steps, towards 0.12 eV/Å. Atoms tagged 0 stayed where the potentials put them, and those tagged 2 moved as one body. The undoped stacks' and crystalline oxides' values were calculated beforehand in the DFT code, with the same PAW files. A threshold shift is the vacuum step of a blank, which is the same stack with a layer of HfO₂, less this stack's. In trials with Tc alone, no chain of bonds joined the silica to the hafnia in 8 of 11 cells. The shift of such a cell is that of two separate faces with the oxide between them, and not of a bonded gate stack.", "check_against_measurements": "This method missed its check: for six elements, differences between mean shifts were 0.32 V off, where 0.25 was allowed and predicting no change gives 0.44. That supports a large change's direction, and not its size. The other quantities are unchecked. Measured with Sc alone, in other stacks: −0.05 V for a whole film of its oxide, with fixed charge taken out (Adachi et al., ECS Transactions 11(4), 157, 2007). No measured shift was compared for Tc.", "limits": "There is no silicon channel, gate metal or fixed charge, and the layer was put at the interface by hand. The potentials have no explicit long-range electrostatics. PET-MAD's energies favour large dipoles more than r²SCAN's do, so it probably exaggerates differences between layers. The slab's free faces can set its gap. The melt's height is fixed by an assumed volume for each oxide, which the added thickness mostly repeats.", "note": "This is one small glass. Its step scatters from glass to glass by 0.6 to 1.2 V, depending on the layer, so only the mean of many is a prediction. A state's shares are as the DFT code divides it among the atoms, and another division would give other shares.", "zero_of_the_shifts": "The blank only adds HfO₂ to HfO₂, which should shift nothing, yet its vacuum step lies 0.26 ± 0.05 V from that of the stack with no layer, for an unknown cause. So the zero of these shifts is unsure by about that much, and those from the blank were mostly more negative than the measured ones. This layer's mean shift is negative from the blank and positive from the stack with no layer, so the calculation doesn't show which way it moves a threshold.", "threshold_shift_of_all_cells_V": {"mean": -0.241, "standard_error": 0.084, "cells": 105, "mean_from_the_stack_with_no_layer": 0.039}, "r2SCAN": {"vacuum_step_hafnia_less_silica_eV": -1.972, "slab_gap_eV": 1.054, "highest_filled_state_shares": {"Si": 0.0, "O": 0.95, "Hf": 0.02, "Sc": 0.03, "Tc": 0.0}, "lowest_empty_state_shares": {"Si": 0.0, "O": 0.49, "Hf": 0.03, "Sc": 0.0, "Tc": 0.48}, "threshold_shift_V": 0.055, "largest_force_left_eV_per_angstrom": 0.206, "dopants": {"Sc": {"effective_coordination_number": 4.86, "oxygen_bond_angstrom": 2.079, "share_of_its_oxygens_on_Si": 0.28, "share_of_its_oxygens_on_Hf": 0.56}, "Tc": {"effective_coordination_number": 4.1, "oxygen_bond_angstrom": 1.749, "share_of_its_oxygens_on_Si": 0.0, "share_of_its_oxygens_on_Hf": 0.53}}, "Si_O_Si_bridges": 46, "oxygens_on_one_Si": 4, "O_O_bonds": 0}, "structure_from_the_learned_potentials": {"cell_angstrom": [10.5, 10.5, 30.0], "elements": "Si Si O O Si O Si O O O O O Si O O O Si O O O O Si O O Si O O O O O Si O O O O O O Si O O Si O O O Si O O O O O O Si O Si O O O Si O Si Si O Si Si Si Si Si O Si O Si O O O O Hf O Hf O O Hf O O Hf Hf Hf O Hf Hf O Hf O O O O O O O O Hf Hf O O O Hf Hf O Hf O O O O O Hf O O Hf Hf O O O Hf O O O O O Hf O O O Hf Hf O O O O Hf Hf Hf O O O O O Sc O Tc Sc O O O Sc Sc O O O O O O O Tc Tc O O O O O O O O Tc", "tags": "1110110010101001010011110011100110001110111001110010000001111010000001102221222211111211211112222121222122122211211222111121112111222122112121211111111111111111111111111111", "positions_angstrom": [[9.647, 7.571, 11.442], [10.041, 4.696, 11.084], [9.312, 7.619, 9.85], [8.092, 8.083, 7.545], [0.226, 2.919, 8.846], [9.253, 0.199, 16.678], [3.524, 4.917, 7.57], [3.116, 3.634, 6.626], [0.103, 8.82, 11.723], [4.098, 6.416, 5.078], [4.073, 2.922, 11.104], [0.769, 2.7, 5.649], [1.394, 9.767, 11.675], [2.774, 8.664, 6.048], [2.64, 6.227, 7.211], [7.463, 1.368, 9.634], [5.498, 5.743, 5.71], [0.245, 4.366, 9.623], [1.29, 6.825, 5.122], [4.812, 10.078, 5.642], [3.862, 6.643, 11.804], [4.709, 3.432, 9.713], [10.443, 6.15, 11.691], [4.322, 0.325, 10.679], [6.309, 0.128, 5.836], [5.06, 5.32, 7.217], [4.476, 8.366, 9.868], [6.336, 6.568, 10.386], [3.584, 4.446, 9.104], [6.863, 2.955, 7.28], [2.055, 2.389, 6.605], [5.058, 2.141, 8.783], [5.506, 4.286, 17.21], [10.346, 6.828, 7.464], [1.585, 2.335, 8.164], [8.13, 5.674, 8.558], [0.93, 0.813, 12.033], [7.455, 1.004, 11.249], [6.179, 1.702, 11.928], [6.619, 6.899, 5.654], [10.302, 1.884, 11.547], [10.32, 1.81, 9.926], [8.347, 7.696, 12.402], [3.594, 10.123, 8.077], [2.75, 7.057, 5.817], [8.407, 4.778, 10.944], [6.176, 4.121, 9.813], [7.42, 9.935, 11.618], [6.418, 1.572, 5.077], [9.166, 7.465, 5.223], [8.792, 1.549, 11.969], [3.431, 10.082, 6.471], [10.021, 4.987, 5.712], [7.791, 7.989, 5.937], [2.642, 0.963, 6.107], [6.151, 4.342, 5.103], [6.517, 0.387, 7.422], [5.073, 7.38, 11.032], [2.401, 9.275, 12.85], [3.637, 9.753, 9.676], [4.574, 1.518, 11.777], [9.66, 3.036, 7.632], [7.251, 5.306, 9.913], [9.029, 7.041, 8.384], [10.364, 6.546, 5.853], [6.956, 3.012, 5.646], [6.589, 1.735, 8.307], [8.534, 3.008, 5.25], [9.867, 3.431, 6.058], [0.035, 3.44, 12.009], [7.16, 8.79, 12.767], [7.341, 9.453, 5.384], [6.071, 7.375, 24.917], [8.463, 9.124, 22.909], [3.263, 0.374, 24.864], [2.806, 9.211, 17.408], [5.742, 2.125, 23.106], [9.88, 0.371, 23.395], [6.07, 0.375, 24.917], [3.214, 9.126, 22.907], [2.258, 2.051, 17.51], [7.157, 3.656, 21.074], [3.941, 2.362, 18.936], [0.392, 7.324, 19.661], [0.486, 4.015, 19.481], [7.214, 9.124, 24.494], [4.38, 7.508, 21.141], [2.988, 2.091, 20.83], [4.629, 7.375, 23.39], [6.037, 0.148, 17.223], [3.046, 9.191, 20.82], [3.277, 3.281, 15.958], [9.547, 0.512, 21.273], [5.742, 5.624, 23.105], [3.213, 2.126, 22.908], [0.821, 0.371, 24.92], [3.213, 5.628, 22.908], [4.269, 5.826, 15.067], [8.511, 3.875, 24.869], [5.677, 0.367, 19.104], [1.966, 5.622, 24.495], [6.07, 3.876, 24.919], [0.491, 9.123, 23.107], [5.666, 3.531, 14.552], [7.216, 5.624, 24.495], [1.966, 2.122, 24.495], [3.319, 0.448, 16.453], [7.215, 2.123, 24.495], [0.821, 3.872, 24.923], [3.261, 3.874, 24.863], [4.452, 3.764, 21.224], [4.308, 5.597, 19.329], [8.463, 2.126, 22.911], [8.264, 5.558, 20.782], [1.346, 9.374, 15.602], [3.263, 7.375, 24.866], [9.878, 7.372, 23.395], [4.63, 3.875, 23.391], [1.924, 3.914, 21.005], [6.537, 9.069, 19.437], [6.696, 2.195, 19.274], [2.978, 5.685, 20.8], [0.491, 5.622, 23.108], [6.997, 9.133, 14.324], [1.594, 5.701, 19.306], [9.618, 7.311, 21.282], [0.49, 2.123, 23.11], [5.542, 3.914, 19.488], [3.804, 9.989, 19.045], [1.633, 8.966, 19.235], [0.822, 7.372, 24.92], [1.967, 9.121, 24.494], [9.878, 3.872, 23.396], [1.684, 6.853, 14.487], [8.512, 7.375, 24.87], [8.512, 0.373, 24.868], [7.156, 0.513, 20.878], [8.098, 9.043, 20.808], [4.63, 0.376, 23.392], [0.374, 0.21, 19.643], [5.741, 9.125, 23.104], [4.383, 0.45, 21.249], [8.463, 5.626, 22.91], [7.136, 7.268, 21.033], [6.834, 5.466, 19.319], [5.742, 9.205, 15.948], [1.008, 3.546, 17.621], [0.04, 0.141, 15.591], [3.426, 7.565, 13.5], [1.832, 7.412, 21.122], [10.41, 5.324, 15.936], [4.483, 8.153, 17.322], [5.673, 7.177, 19.549], [2.992, 0.101, 14.431], [9.564, 9.065, 19.416], [1.025, 1.577, 15.393], [9.264, 2.033, 19.351], [1.092, 7.437, 17.326], [1.101, 0.388, 17.725], [9.806, 10.418, 14.104], [1.777, 0.258, 21.121], [4.682, 4.264, 15.685], [0.463, 6.883, 15.748], [1.402, 2.043, 19.52], [2.094, 9.639, 10.212], [9.614, 5.642, 19.29], [4.116, 8.984, 14.766], [9.611, 3.781, 21.201], [9.595, 7.779, 15.34], [3.895, 1.263, 13.193], [5.686, 8.182, 12.333], [8.154, 2.098, 20.715]]}, "structure_after_r2SCAN": {"cell_angstrom": [10.5, 10.5, 30.0], "elements": "Si Si O O Si O Si O O O O O Si O O O Si O O O O Si O O Si O O O O O Si O O O O O O Si O O Si O O O Si O O O O O O Si O Si O O O Si O Si Si O Si Si Si Si Si O Si O Si O O O O Hf O Hf O O Hf O O Hf Hf Hf O Hf Hf O Hf O O O O O O O O Hf Hf O O O Hf Hf O Hf O O O O O Hf O O Hf Hf O O O Hf O O O O O Hf O O O Hf Hf O O O O Hf Hf Hf O O O O O Sc O Tc Sc O O O Sc Sc O O O O O O O Tc Tc O O O O O O O O Tc", "tags": "1110110010101001010011110011100110001110111001110010000001111010000001102221222211111211211112222121222122122211211222111121112111222122112121211111111111111111111111111111", "positions_angstrom": [[9.704, 7.498, 11.421], [10.043, 4.617, 11.093], [9.397, 7.601, 9.835], [8.092, 8.083, 7.545], [0.223, 2.885, 8.838], [9.71, 0.584, 16.815], [3.524, 4.917, 7.57], [3.116, 3.634, 6.626], [0.168, 8.727, 11.782], [4.098, 6.416, 5.078], [4.135, 2.921, 11.095], [0.769, 2.7, 5.649], [1.456, 9.668, 11.636], [2.774, 8.664, 6.048], [2.64, 6.227, 7.211], [7.556, 1.402, 9.566], [5.498, 5.743, 5.71], [0.252, 4.311, 9.643], [1.29, 6.825, 5.122], [4.812, 10.078, 5.642], [3.91, 6.592, 11.736], [4.722, 3.442, 9.69], [10.457, 6.067, 11.703], [4.318, 0.298, 10.645], [6.309, 0.128, 5.836], [5.06, 5.32, 7.217], [4.516, 8.349, 9.821], [6.388, 6.565, 10.375], [3.584, 4.444, 9.104], [6.863, 2.955, 7.28], [2.055, 2.389, 6.605], [5.067, 2.124, 8.798], [6.041, 4.386, 16.748], [10.346, 6.828, 7.464], [1.585, 2.335, 8.164], [8.13, 5.674, 8.558], [1.009, 0.724, 12.022], [7.537, 0.927, 11.132], [6.277, 1.629, 11.827], [6.619, 6.899, 5.654], [10.357, 1.786, 11.527], [10.368, 1.745, 9.91], [8.35, 7.623, 12.297], [3.594, 10.123, 8.077], [2.75, 7.057, 5.817], [8.415, 4.718, 10.934], [6.183, 4.121, 9.794], [7.431, 9.827, 11.341], [6.418, 1.572, 5.077], [9.166, 7.465, 5.223], [8.87, 1.351, 11.937], [3.431, 10.082, 6.471], [10.021, 4.987, 5.712], [7.791, 7.989, 5.937], [2.642, 0.963, 6.107], [6.151, 4.342, 5.103], [6.517, 0.387, 7.422], [5.099, 7.35, 10.968], [2.546, 9.224, 12.756], [3.65, 9.715, 9.645], [4.673, 1.503, 11.682], [9.66, 3.036, 7.632], [7.273, 5.284, 9.904], [9.029, 7.041, 8.384], [10.364, 6.546, 5.853], [6.956, 3.012, 5.646], [6.589, 1.735, 8.307], [8.534, 3.008, 5.25], [9.867, 3.431, 6.058], [0.017, 3.343, 12.014], [7.209, 8.765, 12.562], [7.341, 9.453, 5.384], [6.615, 7.589, 24.472], [9.007, 9.338, 22.464], [3.807, 0.588, 24.419], [3.313, 9.434, 16.978], [6.286, 2.339, 22.661], [10.424, 0.585, 22.95], [6.614, 0.59, 24.472], [3.758, 9.34, 22.462], [2.798, 2.266, 17.12], [7.708, 3.868, 20.722], [4.418, 2.619, 18.498], [0.868, 7.483, 19.226], [1.013, 4.209, 19.056], [7.758, 9.338, 24.049], [4.9, 7.72, 20.654], [3.484, 2.287, 20.406], [5.173, 7.589, 22.945], [6.454, 0.464, 16.827], [3.569, 9.361, 20.36], [3.772, 3.407, 15.52], [10.107, 0.808, 20.793], [6.286, 5.838, 22.66], [3.757, 2.34, 22.463], [1.365, 0.586, 24.475], [3.757, 5.842, 22.463], [4.69, 5.996, 14.774], [9.055, 4.09, 24.424], [6.109, 0.624, 18.69], [2.51, 5.836, 24.05], [6.614, 4.09, 24.474], [1.035, 9.338, 22.662], [6.104, 3.752, 14.046], [7.76, 5.838, 24.05], [2.51, 2.337, 24.05], [3.785, 0.662, 16.05], [7.759, 2.338, 24.05], [1.365, 4.087, 24.478], [3.805, 4.089, 24.418], [4.984, 3.986, 20.771], [4.787, 5.812, 18.846], [9.007, 2.34, 22.466], [8.736, 5.791, 20.354], [1.5, 9.453, 15.505], [3.807, 7.589, 24.421], [10.422, 7.586, 22.95], [5.174, 4.09, 22.946], [2.45, 4.12, 20.578], [7.055, 9.408, 19.091], [7.144, 2.415, 18.909], [3.491, 5.91, 20.361], [1.035, 5.837, 22.663], [7.141, 9.267, 14.077], [2.108, 5.897, 18.881], [10.091, 7.515, 20.85], [1.034, 2.337, 22.665], [5.984, 4.152, 18.989], [4.201, 10.352, 18.608], [2.155, 9.06, 18.731], [1.366, 7.587, 24.475], [2.511, 9.336, 24.049], [10.422, 4.086, 22.951], [1.906, 6.735, 14.359], [9.056, 7.589, 24.424], [9.056, 0.587, 24.422], [7.735, 0.833, 20.637], [8.611, 9.227, 20.39], [5.174, 0.59, 22.947], [0.926, 0.354, 19.218], [6.285, 9.34, 22.659], [4.921, 0.666, 20.802], [9.007, 5.841, 22.465], [7.626, 7.49, 20.526], [7.323, 5.645, 18.878], [5.992, 9.498, 15.65], [1.549, 3.757, 17.199], [0.307, 0.317, 15.554], [3.603, 7.531, 13.449], [2.334, 7.621, 20.703], [10.363, 5.238, 15.538], [5.121, 8.361, 17.244], [6.13, 7.432, 18.97], [3.014, 0.172, 14.195], [10.08, 9.265, 19.026], [1.373, 1.628, 15.028], [9.645, 2.375, 18.927], [0.939, 7.358, 17.023], [1.68, 0.58, 17.357], [9.841, 10.497, 14.236], [2.3, 0.407, 20.691], [5.163, 4.406, 15.253], [0.503, 6.773, 15.425], [1.866, 2.236, 19.133], [2.106, 9.547, 10.161], [10.106, 5.782, 18.919], [4.089, 8.972, 14.902], [10.128, 3.92, 20.787], [9.77, 7.74, 14.831], [4.074, 1.282, 13.13], [5.688, 8.171, 12.288], [8.648, 2.352, 20.338]]}, "run_times": ["melt and quench of 2 cells with the learned potential PET-MAD, 64 runs (172 atoms): 2,296 to 7,483 s each on 4 vCPUs (AMD EPYC, Intel Xeon).", "r²SCAN relaxation, 128 runs (172 atoms): 174 to 1,281 s each on 16 vCPUs (AMD EPYC, Intel Xeon).", "HSE06 single point, 4 runs (172 atoms): 741 to 2,002 s each on 16 vCPUs (AMD EPYC, Intel Xeon)."]}